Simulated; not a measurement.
{"formula": "Y3Mg3Ir2Ga", "space_group": "P-62m", "property": "Bader charges", "method": {"name": "r²SCAN, with Bader's analysis of the density", "program": "our DFT code", "known_error": "In our tests on over 100 crystals, our DFT code's and VASP's mean charges of an element differed by 0.01 e in the median, and by about 0.3 e at most, in perchlorates, where our DFT code's match a calculation with all the electrons."}, "notes": ["A Bader charge is not an oxidation state: in a salt it's usually smaller, and in an alloy it also counts how the atoms share the space.", "Our own script averages the atoms' charges, and gives any maximum of the density on a bond between two like atoms of a non-metal or metalloid to those atoms.", "Electrons between the atoms, as in an electride, count as an atom's unless the density has a maximum there.", "The values leave out spin–orbit coupling."], "structure": {"cell": {"a": 7.267, "c": 4.139}, "sites": [["Y", "3f", 0.4209, 0, 0], ["Mg", "3g", 0.7513, 0, 0.5], ["Ir", "2d", "1/3", "2/3", 0.5], ["Ga", "1a", 0, 0, 0]], "relaxed_in": "r²SCAN", "starting_structure": "a calculated one from the Open Quantum Materials Database"}, "values": {"mean_charges_e": {"Y": 1.61, "Mg": 1.44, "Ir": -3.07, "Ga": -3.0}, "mean_basin_volumes_Å3": {"Y": 16.4, "Mg": 7.1, "Ir": 39.2, "Ga": 40.6}}, "ground_state": {"method": "r²SCAN", "program": "our DFT code", "energy_above_hull_meV_per_atom": 59, "magnetic_order": "none"}, "run_times": {"this_property": ["Our DFT code, r²SCAN single point with Bader charges (9 atoms, 588 k-points): 37 s on 4 vCPUs (Intel Xeon)."]}}